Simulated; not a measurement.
{"defect": "C in place of O", "place": "1.4 Å from the electrode's outer plane at interface 1", "stack": "amorphous SiO₂ between Mo(110) electrodes with 1.8 more O per nm²", "series": ["C in place of O, in a stack of amorphous SiO₂ between Mo(110) electrodes with 1.8 more O per nm², by its depth", "Impurities in place of O at interface 1, in a stack of amorphous SiO₂ between Mo(110) electrodes with 1.8 more O per nm², by the element", "C in place of O at the interface, for amorphous SiO₂ between electrodes, by the electrode"], "model": "The clean cell has 210 atoms and an area of 112 Å², with sides of 10.3 and 10.9 Å. It repeats the electrode and the oxide with no vacuum, so it's a shorted capacitor with two interfaces, whose outer planes of metal are 19.5 Å apart. The electrode is 5 atomic planes of bcc Mo(110). It has r²SCAN's lattice. The oxide has 2 O atoms beyond its formula for each interface. The learned potential PET-MAD melted the oxide and cooled it over 19 ps to its bulk's density, with springs that kept the electrode whole, the silica fully bonded and the layers from mixing. r²SCAN took the lowest of 2 such stacks, tried 14 local disturbances on it (none of the last round lowered it by over 0.06 eV), and relaxed its atoms and period. It is one model, and a real interface has many structures. A barrier comes from a straight line through the oxide's inner potentials, extended towards the metal, though in a glass they can bend. ", "method": "Plane-wave PAW DFT, with waves that fade out about a cutoff of 510 eV and end at 561, a shifted 2×2×1 k-mesh and 0.2 eV of Gaussian smearing, extrapolated to none. The meta-GGA r²SCAN relaxed all the atoms. The screened hybrid HSE06, the meta-GGA LAK and the GGA PBEsol are single points on its structures. Each functional's last run had a search for lower electronic states, and a free spin unless a note says otherwise. A hybrid gives the oxide the widest gap of these, and is the least suited to the metal. The learned potential PET-MAD relaxed 15 starts at this site. r²SCAN relaxed 3 of the resulting forms. Before r²SCAN's lowest form was chosen, another learned potential relaxed 64 distortions of the best so far, and r²SCAN relaxed 3 of the new forms that it gave. The lattice is the clean stack's. Every formation energy includes r²SCAN's step to a 4×4×1 mesh, which is −0.03 eV. The oxide's band edges are its bulk's in the same functional, lined up by the potential at its inner atoms. A glass's lie in the tails of its bands. The cell is neutral, so any charge on the defect comes from the electrodes, whose Fermi level sets it. Every value is for this cell's 8.9 × 10¹³ defects per cm², with no correction to a lone defect. Inside the oxide that density favours smaller charges, lowers a positive defect's levels and raises a negative one's. No value has vibrations or temperature.", "known_errors": "Against 10 measured barriers for electrons, in stacks with stoichiometric interfaces, HSE06 was 1.34 eV off on average (42% of their size), mostly too low. That failed our check, as it did no better between like cases than predicting no change. Against 8 measured barriers for electrons, in stacks with oxidised interfaces, HSE06 was 0.80 eV off on average (25% of their size), mostly too low. That failed our check, as it did no better between like cases than predicting no change. A defect's shift of the barrier had the measured sign in 9 of 9 cases in HSE06, as a median over sites, though 7 of those medians were under 0.1 eV. No formation energy or size of a shift was checked. Where this model's barriers differ from a real gate's, a defect inside the oxide can take another charge there, and its energy differs by about its charge times that. In r²SCAN, doubling the cell's area (at one k-point) lowered the formation energies of charged defects inside the oxide by 0.07 to 0.21 eV in HfO₂ (four cases, averaging 3.5% of their mean size) and by 0.4 to 0.5 eV in SiO₂ (three, 23%). It moved two in amorphous Al₂O₃ by −0.1 and +0.7 eV, the second of which had rebuilt the small cell's glass, and two at an interface by up to 0.06 eV. A harder search, from other random starts, agreed within 0.02 eV in 22 of 23 sampled cases, and lowered one O vacancy in a glass by 1.4 eV (23%). Both used only PET-MAD. Further starts from another learned potential lowered 5 of 50 cases by over 0.1 eV, by a median of 0.4 eV (19%) and up to 4.8, and the method says whether this case had those. No search annealed, so a lower form can still be missed, above all in a glass.", "notes": ["In r²SCAN the bonding also changed over 5 Å from the defect (Mo7–O154 and Mo11–O122), which is particular to this model, and the bands' shifts include that dipole."], "conventions": "A formation energy exchanges atoms with graphite and O₂ molecules. A solid element has its r²SCAN structure and no spin. Edges and peaks count from the Fermi level, and the near atoms' places from the defect, with z rising through the oxide from interface 1 to 2. The barrier runs from the Fermi level to the oxide's conduction edge. The bands' shift fades towards a far electrode because the two are shorted. The barrier's shift follows that of the bands back to the nearer interface, and a positive one raises the electrode's effective work function. A peak is one in the density of Kohn–Sham states on the oxide's atoms near the defect, between −5 and +2.8 eV, and isn't a charge transition level. An orbital of both spins that lay wholly on those atoms would count as two states.", "the_site_in_the_clean_stack_in_r²SCAN": [{"atom": "O193", "bonds_angstrom": ["Si 1.63", "Mo 2.17", "Mo 2.19"], "bader_charge": -1.5}], "formation_energy_eV": {"HSE06": 3.43, "LAK": 3.7, "r²SCAN": 3.7, "PBEsol": 3.67}, "electron_barrier_of_the_clean_interface_eV": {"HSE06": 3.04, "LAK": 2.46, "r²SCAN": 2.7, "PBEsol": 2.35}, "shift_of_that_barrier_eV": {"HSE06": 0.1, "LAK": 0.09, "r²SCAN": 0.09, "PBEsol": 0.09}, "agreement_of_the_functionals": {"formation_energy": "the same sign in all, with a spread of 0.27 eV, or 7% of its mean size", "shift_of_the_barrier": "the same sign in all, with a spread of 0.01 eV, or 11% of its mean size"}, "relaxed_structure": {"r²SCAN": {"bonds_angstrom": {"C211": {"Si175": 1.85, "Mo76": 2.09, "Mo79": 2.12, "Mo72": 2.2}}, "new_bonds_between_host_atoms_angstrom": {"Mo7–O154": 2.28, "Mo11–O122": 2.54}, "largest_move_of_a_host_atom_angstrom": {"within 5 Å": 0.48, "beyond": 0.54}, "near_atoms_angstrom": {"C211": [0.0, 0.0, 0.0], "Si175": [0.18, 0.89, 1.61], "Mo76": [-0.71, -1.48, -1.3], "Mo79": [1.56, 0.57, -1.32], "Mo72": [-1.11, 1.29, -1.4], "O191": [1.8, 1.39, 1.77], "O190": [-0.97, 2.05, 1.85], "O106": [0.37, 0.07, 3.06], "Mo80": [1.97, -2.22, -1.36], "Si161": [-1.99, 2.58, 0.65], "Mo59": [0.44, -0.53, -3.52], "Si150": [2.01, 0.29, 3.01], "O152": [2.53, -1.14, 2.47], "Mo77": [-3.3, -0.99, -1.47], "Mo75": [1.39, 3.26, -1.45], "O165": [3.51, -2.0, 0.16], "Mo60": [-2.21, 0.12, -3.57]}}}, "other_minima_without_the_electronic_search": {"r²SCAN": [{"eV_higher": 0.39, "bonded_to": "three Mo and one Si"}, {"eV_higher": 0.62, "bonded_to": "three Mo and one Si"}, {"eV_higher": 1.14, "bonded_to": "five Mo"}, {"eV_higher": 1.21, "bonded_to": "five Mo"}]}, "electrons": {"HSE06": {"oxide_edges_nearest_the_defect_in_the_clean_stack_eV": {"valence": -4.43, "conduction": 3.04}, "those_edges_as_the_layer_of_defects_shifts_them_eV": {"valence": -4.38, "conduction": 3.09}, "peaks_that_it_adds_in_that_gap": [{"eV": -4.15, "state": "filled", "states_on_the_near_atoms": 1.0, "mostly_on": ["C211", "O106"]}], "bader_electrons_gained_by_the_electrode": -0.38, "bader_charges": {"C211": -1.83, "Si175": 3.17, "Mo76": 0.33, "Mo79": 0.32, "Mo72": 0.32}, "their_changes_from_the_clean_stack": {"Si175": -0.12, "Mo76": 0.32, "Mo79": 0.1, "Mo72": 0.0}, "spin_on_the_near_atoms_muB": 0.0, "shift_of_the_oxide's_bands_eV_by_distance_from_that_interface": {"4 Å": 0.05, "7 Å": 0.07, "10 Å": 0.02, "13 Å": -0.01, "16 Å": -0.01}}, "LAK": {"oxide_edges_nearest_the_defect_in_the_clean_stack_eV": {"valence": -3.76, "conduction": 2.46}, "those_edges_as_the_layer_of_defects_shifts_them_eV": {"valence": -3.72, "conduction": 2.5}, "peaks_that_it_adds_in_that_gap": [{"eV": -3.47, "state": "filled", "states_on_the_near_atoms": 1.2, "mostly_on": ["C211", "O106"]}], "bader_electrons_gained_by_the_electrode": -0.44, "bader_charges": {"C211": -1.94, "Si175": 3.23, "Mo76": 0.35, "Mo79": 0.34, "Mo72": 0.41}, "their_changes_from_the_clean_stack": {"Si175": -0.11, "Mo76": 0.35, "Mo79": 0.13, "Mo72": 0.04}, "spin_on_the_near_atoms_muB": 0.0, "shift_of_the_oxide's_bands_eV_by_distance_from_that_interface": {"4 Å": 0.05, "7 Å": 0.07, "10 Å": 0.02, "13 Å": -0.01, "16 Å": -0.01}}, "r²SCAN": {"oxide_edges_nearest_the_defect_in_the_clean_stack_eV": {"valence": -3.66, "conduction": 2.7}, "those_edges_as_the_layer_of_defects_shifts_them_eV": {"valence": -3.61, "conduction": 2.75}, "peaks_that_it_adds_in_that_gap": [{"eV": -3.37, "state": "filled", "states_on_the_near_atoms": 1.2, "mostly_on": ["C211", "O106"]}], "bader_electrons_gained_by_the_electrode": -0.39, "bader_charges": {"C211": -1.84, "Si175": 3.19, "Mo76": 0.33, "Mo79": 0.32, "Mo72": 0.34}, "their_changes_from_the_clean_stack": {"Si175": -0.12, "Mo76": 0.32, "Mo79": 0.1, "Mo72": 0.0}, "spin_on_the_near_atoms_muB": 0.0, "shift_of_the_oxide's_bands_eV_by_distance_from_that_interface": {"4 Å": 0.05, "7 Å": 0.07, "10 Å": 0.02, "13 Å": -0.01, "16 Å": -0.01}}, "PBEsol": {"oxide_edges_nearest_the_defect_in_the_clean_stack_eV": {"valence": -3.28, "conduction": 2.35}, "those_edges_as_the_layer_of_defects_shifts_them_eV": {"valence": -3.24, "conduction": 2.39}, "peaks_that_it_adds_in_that_gap": [{"eV": -3.02, "state": "filled", "states_on_the_near_atoms": 1.3, "mostly_on": ["C211", "O106"]}], "bader_electrons_gained_by_the_electrode": -0.33, "bader_charges": {"C211": -1.71, "Si175": 3.07, "Mo76": 0.31, "Mo79": 0.3, "Mo72": 0.29}, "their_changes_from_the_clean_stack": {"Si175": -0.14, "Mo76": 0.29, "Mo79": 0.07, "Mo72": -0.01}, "spin_on_the_near_atoms_muB": 0.0, "shift_of_the_oxide's_bands_eV_by_distance_from_that_interface": {"4 Å": 0.05, "7 Å": 0.06, "10 Å": 0.02, "13 Å": -0.01, "16 Å": -0.01}}}, "run_times": ["search of the defect's forms with the learned potential PET-MAD (210 atoms): 432 s on 16 vCPUs (AMD EPYC).", "relaxation with r²SCAN, 8 runs (210 atoms): 91 to 716 s each on 16 vCPUs (AMD EPYC, Intel Xeon).", "single point with r²SCAN, 4 runs (210 atoms): 262 to 1,078 s each on 16 vCPUs (AMD EPYC, Intel Xeon).", "relaxations with a learned potential, and not DFT (210 atoms): 15 s on one shared H100.", "single point with HSE06, 2 runs (210 atoms): 190 to 191 s each on one H200.", "single point with LAK, 2 runs (210 atoms): 1,260 to 2,732 s each on 16 vCPUs (AMD EPYC, Intel Xeon).", "single point with PBEsol, 2 runs (210 atoms): 340 to 560 s each on 16 vCPUs (AMD EPYC, Intel Xeon)."]}